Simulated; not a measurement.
{"title": "A matched pair for the selective deposition of Ru: Ru(EtCp)₂, with no inhibitor, on Ru(0001) and on InGaZnO₄", "precursor": "Ru(EtCp)₂ [bis(ethylcyclopentadienyl)ruthenium]", "co-reactant": "H₂ [hydrogen]", "series": ["Selective deposition: each precursor, with no inhibitor, on two surfaces. The first is bare Ru(0001), and the second is amorphous InGaZnO₄ with 6.9 OH per nm²", "Selective deposition: Ru(EtCp)₂ [bis(ethylcyclopentadienyl)ruthenium], with no inhibitor, on two surfaces. The first is bare Ru(0001), and the second is each member in turn"], "method": "Plane-wave PAW DFT, on periodic slabs. Learned potentials quenched any glass and proposed the poses and paths, and r²SCAN+rVV10 refined the lowest, so it gives the structures, bond lengths and charges. The other functionals' energies are single points on those structures, with hybrids only where the slab has a gap. A lower pose or path may exist, and only a few sorts of first reaction were searched.", "known_errors": "Such calculations failed our test of whether they predict a measured selectivity. A kinetic rule, which we fixed beforehand, turned their energies into a call of growth on one surface, on the other, or with no selectivity. It was right for 22 of 50 published cases (44%), where always saying “no selectivity” is right for 25. Of the 25 selective cases it got 6 and had 3 backwards, and it called 9 of the other 25 selective. Where all the functionals agreed it was right for 19 of 38. On 24 further cases it got 11, as does that same guess. This tests the slabs, the energies and that rule together, and says nothing of any one energy's accuracy. The simpler comparisons of rates that are given here weren't tested themselves, and neither they nor the methods' agreement should be read as a forecast of whether or where a film grows. Each surface is one small, ideal patch, which is taken to stay as it is. A rate is that of the most reactive site that was found, however scarce, so a face with few such sites can seem as reactive as one with many. Steps, grain boundaries, dirt, later reactions, the precursor's decomposition in the gas and the growth of nuclei are left out, so a ratio of first steps' rates isn't a film's selectivity. This method's transition states missed our check against measurements: r²SCAN+rVV10 put 18 of 19, mostly of small molecules on silicon and metals, lower against the gas than experiments do, and was off by 0.38 eV on average (76% of their mean size, or 3.7 decades in a rate at 250 °C), and rev-vdW-DF2 by 0.30 eV (59%). A second check judged r²SCAN+rVV10's mean errors by pass marks that we fixed beforehand. Its measurements are mostly of small molecules, and its desorptions mostly of weakly bound ones, near 200 K. The 55 free-energy barriers to desorption from metals were 22% off, mostly too high, which passes, but is no better than guessing one value for all (rev-vdW-DF2 was 30% off, mostly too low, and misses). Without Au and Ag r²SCAN+rVV10's error is 32%, which would miss. The 31 on bare oxides and graphite were 18% off, which passes (rev-vdW-DF2 was 29% off, and misses). The 20 prefactors of desorption were 1.5 decades off, mostly too high, which only just passes, but is no better than guessing one value for all. The 16 free-energy barriers to a first reaction on metals were 26% off, mostly too low, which misses (rev-vdW-DF2 was 26% off, mostly too low, and misses). The 14 free-energy barriers to a layer's decomposition on metals were 51% off, mostly too high, which misses, and is no better than guessing one value for all (rev-vdW-DF2 was 50% off, and misses). The worst was four times too high, in a perfect layer that left its fragments no free site, and 3 more layers gave no value. The 10 chances that a precursor reacts at a collision were 4.2 decades off, too high in 8, which misses, and is no better than guessing one value for all (rev-vdW-DF2 was 4.0 decades off, too high in 8, and misses). About half of those references are our estimates from the dose that saturates a face, whereas the calculation is for its best site. The 12 chances that H₂ or CH₄ reacts at a collision with a metal were 1.6 decades off, too high in 12, which passes (rev-vdW-DF2 was 1.0 decades off, too high in 10, and passes). The 43 full layers' densities were 27% off, which misses. On metals the outcome was right for 42 of 43 molecules that react on heating, and 18 of 27 that leave whole, which misses. Another 5 of its slowest cases hadn't ended. No rate was checked for a precursor of Mo, Ru or Hf, on a native oxide, or for any precursor on a layer. The InGaZnO₄ slab isn't in its lowest form. The values here count from the slab as it was prepared, unless they say otherwise.", "definitions": "Energies are electronic ones, in eV, with no zero-point term. A binding energy, a top and a reaction energy count from the surface and the molecule apart, and are negative where they lie lower. A reaction's top is its highest saddle, or what stands in for one, and its products may lie higher still. Its barrier is that top above the whole molecule's bound state, as it's given. No barrier was searched between that state and the gas or a path's start, so the desorption barrier is taken as the binding's size. A reaction's values are those of the site where its path was followed, and its product may lie lower at another. A table of the fastest reaction's rates takes each method's own fastest at each temperature. A star marks what is bound to the surface, and ·H a molecule or ligand that has taken up a hydrogen.", "rates": {"about": "Rates are by transition-state theory, from each named method's energies on r²SCAN+rVV10's structures, with a value for each temperature. The spread is the range of the methods' logarithms. rev-vdW-DF2 and optB88-vdW are close kin, so their agreement shows little. Gases are ideal, with their translation, rigid rotation, symmetry number and spin. Calculated vibrations are r²SCAN+rVV10's harmonic ones, of the whole molecule and of the surface's light atoms that it engages. A small imaginary one counts as real, and any under 50 cm⁻¹ is raised to that. Estimated vibrations come from a rule of ours, which turns a gas's rigid motions into soft vibrations and is fitted to calculated ones, so their prefactors are only typical ones. On 919 calculated states, most of them outside that fit, it misses the free energy's thermal part by 12% on average (about 13-fold in a rate at 280 °C), and by far more with bulky ligands, so it's shifted to match a like calculated state where there is one. Every site is taken to cover 0.2 nm², to match the calculated one, to ignore its neighbours and to trap each molecule that strikes it while it's empty. Desorption follows from that by detailed balance. “At once” marks a constant over kT/h, about 10¹³ s⁻¹, where this theory fails and no spread is given. A reaction's rate is how fast an unreacted site is converted for good, if that were its only reaction. A product can fall back until its by-product leaves, or until a further step uses it up, which is assumed to take a second. Only the time that a site spends unreacted is counted, so a rate can exceed that step's. An H atom that splits off an arriving molecule on a metal is assumed not to return. The rate includes the wait for a molecule, so it can't exceed the collisions, and methods that all reach that limit may still differ on the barrier. Tunnelling, other conformers and a weakly bound molecule's free gliding are left out, so the spread isn't the whole error. These are single steps on an ideal face, and not rates of growth.", "celsius": [150, 250, 350], "pressures_Pa": {"precursor": 10, "co-reactant": 100}}, "surfaces": {"Ru(0001)": {"is": "bare Ru(0001)", "work_function_eV": {"r²SCAN+rVV10": 5.15}}, "InGaZnO₄": {"is": "amorphous InGaZnO₄ with 6.9 OH per nm²", "note": "This is one patch of 1.2 nm² of one glass, whose sites differ from each other and from other patches'.", "slab's_band_edges_from_the_vacuum_eV": {"r²SCAN+rVV10": {"highest_filled": -5.87, "lowest_empty": -3.96}, "HSE06-D3(BJ)": {"highest_filled": -6.7, "lowest_empty": -3.64}}}}, "precursor_on_the_clean_surfaces": {"Ru(0001)": {"cell": "1.01 nm², 64 atoms before the gas, 3×3 k-points and 510 eV", "doubts": ["Some of these results are doubtful; see the notes after them."], "whole_molecule": {"shortest_distances_Å": {"its Ru to the face's Ru": 2.56, "its C to the face's Ru": 2.14}, "its_most_stretched_bond": "Ru–C, by 114%", "bader_charge_of_the_bound_molecule_e": -0.38, "binding_energy_eV": {"r²SCAN+rVV10": -3.15, "rev-vdW-DF2": -2.7, "optB88-vdW": -2.62, "spread": "0.53 eV (17%)"}, "vibrations": "calculated", "desorption": {"log10_prefactor_per_second_at_250_C": 18.1, "log10_rate_constant_per_second": {"r²SCAN+rVV10": [-20.3, -13.0, -8.0], "rev-vdW-DF2": [-15.0, -8.6, -4.3], "optB88-vdW": [-14.0, -7.9, -3.7], "spread": [6.3, 5.1, 4.3]}}}, "fastest_reaction_by_r²SCAN+rVV10_at_250_C": {"equation": "Ru(EtCp)₂ → C₁₄H₁₇Ru* + H*, by C–H scission", "doubts": ["Its top is the highest structure on the lowest way through all that DFT's search calculated, and may be no true saddle.", "Some of these results are doubtful; see the notes after them."], "sort": "scission of one of its C–H bonds", "lengths_at_its_top_Å": {"C–H, parting": 1.44}, "bader_charge_of_the_gas's_atoms_at_its_end_e": -0.59, "barrier_eV": {"r²SCAN+rVV10": 0.21, "rev-vdW-DF2": 0.18, "optB88-vdW": 0.22, "spread": "0.04 eV (19%)"}, "reaction_energy_eV": {"r²SCAN+rVV10": -3.94, "rev-vdW-DF2": -3.44, "optB88-vdW": -3.31, "spread": "0.63 eV (16%)"}, "vibrations": "calculated", "log10_prefactor_per_second_at_250_C": 13.0, "notes_on_the_results": {"doubts": ["An approximate top stands in for its transition state, so its rate is rough.", "On its path the molecule comes near its periodic image, so the values include that contact."]}}, "other_reactions": [{"equation": "Ru(EtCp)₂ → Ru(EtCp)* + EtCp*", "no_result": "DFT followed it, but its top, its product or its rate was unsound, so its values are left out. As calculated it wasn't clearly faster than those that are given, though it might be."}], "notes_on_the_results": {"doubts": ["The bound molecule comes within 2.3 Å of its periodic image, so its energy includes that contact.", "The bound molecule has a bond far longer than in the gas (Ru–C, by 114%), so it's only loosely called whole. Its binding, and the barriers that count from it, are those of a molecule that has already opened or partly come apart."]}}}, "co_reactant_on_the_clean_surface": {"Ru(0001)": {"cell": "1.01 nm², 64 atoms before the gas, 3×3 k-points and 510 eV", "doubts": ["Some of these results are doubtful; see the notes after them."], "whole_molecule": {"shortest_distances_Å": {"its H to the face's Ru": 1.7}, "its_most_stretched_bond": "H–H, by 28%", "bader_charge_of_the_bound_molecule_e": -0.07, "binding_energy_eV": {"r²SCAN+rVV10": -0.68, "rev-vdW-DF2": -0.51, "optB88-vdW": -0.43, "spread": "0.25 eV (37%)"}, "vibrations": "calculated", "desorption": {"log10_prefactor_per_second_at_250_C": 14.7, "log10_rate_constant_per_second": {"r²SCAN+rVV10": [7.1, 8.5, 9.5], "rev-vdW-DF2": [9.1, 10.2, 10.9], "optB88-vdW": [10.1, 11.0, 11.6], "spread": [3.0, 2.5, 2.1]}}}, "fastest_reaction_by_r²SCAN+rVV10_at_250_C": {"equation": "H₂ → H* + H*", "doubts": ["Some of these results are doubtful; see the notes after them."], "sort": "scission of its H–H bond", "lengths_at_its_top_Å": {"H–H, parting": 1.17}, "bader_charge_of_the_gas's_atoms_at_its_end_e": -0.56, "barrier_eV": {"r²SCAN+rVV10": 0.02, "rev-vdW-DF2": 0.03, "optB88-vdW": 0.04, "spread": "0.02 eV"}, "top_eV": {"r²SCAN+rVV10": -0.66, "rev-vdW-DF2": -0.48, "optB88-vdW": -0.38, "spread": "0.28 eV (42%)"}, "reaction_energy_eV": {"r²SCAN+rVV10": -1.38, "rev-vdW-DF2": -1.17, "optB88-vdW": -1.04, "spread": "0.34 eV (25%)"}, "vibrations": "calculated", "notes_on_the_results": {"doubts": ["By r²SCAN+rVV10 at 250 °C its H could return within a second, so its rate holds only if that H is carried off."]}}, "log10_rate_of_the_fastest_reaction_per_site_per_second": {"r²SCAN+rVV10": [6.3, 6.2, 6.2], "rev-vdW-DF2": [6.3, 6.2, 6.2], "optB88-vdW": [6.3, 6.2, 6.2], "spread": [0.0, 0.0, 0.0]}, "notes_on_the_results": {"doubts": ["The bound molecule has a bond far longer than in the gas (H–H, by 28%), so it's only loosely called whole."]}}}, "comparison": {"about": "These are calculated steps on ideal slabs, and no forecast of whether or where a film grows, even where the methods agree. A rule that we built on such steps called 22 of 50 published cases of selective deposition rightly (44%), where always saying “no selectivity” gets 25. What follows comes from the same states as the rates above. The precursor's uptake is how often an empty site gains it for at least a second. Where the bound molecule stays that long, every collision is assumed to count, less any that a calculated saddle before that state turns back. Otherwise it's the collisions times the chance of its likeliest reaction that leaves its central atom there. It has a range where a product can fall back or carry that atom off, or where the whole molecule, if it ignored its neighbours, would fill most sites but leaves within a second, as the further step that uses that state up takes a second or no time. Where r²SCAN+rVV10 has a by-product leave within that second, its calculated exit is the further step, and gives no range.", "log10_of_the_precursor's_uptake_on_Ru(0001)_over_that_on_InGaZnO₄": {"r²SCAN+rVV10": ["0.0 to 18.8", 15.3, 12.8], "rev-vdW-DF2": [20.3, 16.4, 13.7], "optB88-vdW": ["0.0 to 15.8", 13.1, 10.9], "spread": [20.3, 3.3, 2.8]}, "at_250_C": "By r²SCAN+rVV10, on Ru(0001) the precursor binds by 3.2 eV and stays, and is assumed to be taken up at every collision, which is an upper limit, as any barrier on its way in is left out. On Ru(0001) its bound state already has a bond far longer than in the gas, and so is partly reacted. On InGaZnO₄ the precursor is taken up by reacting (O–H* + Ru(EtCp)₂ → O–Ru(EtCp)* + EtCpH), at under 10^-10 s⁻¹. On InGaZnO₄ that reaction may have an easier way than the one that is given, so the rate may be too low. Its calculated uptake is at least tenfold faster on Ru(0001) by all 3 methods."}}